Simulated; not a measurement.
{"formula": "C2H6N4S", "space_group": "C2/c", "property": "band gap", "method": {"name": "HSE06, without phonons or spin–orbit coupling, but for the values that name the coupling", "program": "dft", "known_error": "In our tests on crystals of molecules or rare-gas atoms, HSE06's gap was 2 to 4.6 eV narrower than our G₀W₀'s and 3.8 narrower than one measured band gap, though 0.3 above one edge of absorption."}, "notes": ["HSE06's band edges were sought on its k-mesh, at points where the ground state's bands lie at or near their edges, and where its own levels pointed to a narrower gap. So a place that symmetry doesn't fix is usually taken from those bands, and is only rough.", "Coordinates of k are in the reciprocal axes of the conventional cell."], "values": {"band_gap_eV": 4.24, "gap_type": "indirect", "valence_top_at": "near k = (1, 0.37, −0.08)", "conduction_bottom_at": "zone-boundary point k = (1, 0, 0)", "least_direct_gap_eV": 4.32, "least_direct_gap_at": "near k = (1, 0.18, 0)", "band_gap_with_spin_orbit_eV": 4.23}, "structure": {"cell": {"a": 13.436, "b": 5.314, "c": 13.514, "beta": 94.47}, "sites": [["C", "8f", 0.1604, -0.0041, 0.0879], ["C", "8f", 0.1873, 0.2846, 0.3647], ["H", "8f", 0.0419, 0.1676, 0.3349], ["H", "8f", 0.0491, 0.1986, 0.0156], ["H", "8f", 0.0577, 0.4829, 0.3686], ["H", "8f", 0.1689, 0.2904, 0.9893], ["H", "8f", 0.1793, 0.0606, 0.7992], ["H", "8f", 0.2007, 0.455, 0.6581], ["N", "8f", 0.088, 0.3159, 0.3522], ["N", "8f", 0.1236, 0.1848, 0.031], ["N", "8f", 0.2239, 0.0632, 0.3393], ["N", "8f", 0.2399, 0.4769, 0.4061], ["S", "8f", 0.0755, 0.1786, 0.6502]], "relaxed_in": "r²SCAN+rVV10", "starting_structure": "a measured one from the Crystallography Open Database"}, "ground_state": {"method": "r²SCAN+rVV10", "program": "dft", "energy_above_hull_meV_per_atom": 34, "band_gap_eV": 3.4, "magnetic_order": "none"}, "notes_on_the_results": {"notes": ["The gap with spin–orbit coupling is HSE06's, less the 0.01 eV that the coupling takes from the gap in r²SCAN on this structure.", "The remaining notes are on the crystal's structure and ground state.", "Its volume ends 6% smaller than in the measured structure from which it began. The calculation leaves out thermal and zero-point expansion."]}, "run_times": {"this_property": ["HSE06 single point with band energies (52 atoms, 12 k-points, bands at 5 k-points): 19 s on 16 vCPUs (AMD EPYC).", "r²SCAN single point, 2 runs (52 atoms): 6 s (80 k-points) and 7 s (24 k-points) on 16 vCPUs.", "r²SCAN single point with band energies, 3 runs (52 atoms, 24 k-points): from 7 s (bands at 53 k-points) to 15 s (bands at 22 k-points) on 16 vCPUs, summing to 34 s.", "r²SCAN+SOC single point with band energies (52 atoms, 24 k-points, with a search for the band edges over many further k-points): 40 s on 16 vCPUs (Intel Xeon).", "Together these used 28 vCPU-minutes.", "Of these, the runs added for a study of the band edges with spin–orbit coupling (methods run: r²SCAN, r²SCAN+SOC) used 23 vCPU-minutes.", "A calculation may also rest on runs that weren't added for it."]}}